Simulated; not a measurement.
{"formula": "Sr3Ti2RuO9", "space_group": "P-3m1", "property": "magnetic moments under pressure", "method": {"name": "r²SCAN, from cells of slightly less and more volume with the shape and atoms relaxed, at 0 K", "program": "dft", "known_error": "In our tests of r²SCAN on three strongly magnetic metals, the net moment's fall with pressure was within 12% of the measured one in two of them, but three times too small in YFe₂, and in 29 crystals whose d ln m/d ln V was 1 or more, another meta-GGA found no magnetic order in half, and typically differed by a factor of two in the rest."}, "notes": ["The remaining notes are on the crystal's structure and ground state.", "Without a U, r²SCAN can turn an insulating oxide or halide with moments into a metal.", "r²SCAN can give a metal moments that are too large, or that the real one lacks, and can choose the wrong order."], "caution": "The crystal's structure or ground state is in some doubt; see the notes after the results.", "structure": {"cell": {"a": 5.531, "c": 6.78}, "sites": [["Sr", "1a", 0, 0, 0], ["Sr", "2d", "1/3", "2/3", 0.3327], ["Ti", "2d", "1/3", "2/3", 0.8341], ["Ru", "1b", 0, 0, 0.5], ["O", "3e", 0.5, 0, 0], ["O", "6i", 0.1675, 0.8325, 0.6678]], "relaxed_in": "r²SCAN", "starting_structure": "a calculated one from the Alexandria database"}, "values": {"log_moment_slope_with_log_volume": 0.27, "hydrostatic_bulk_modulus_GPa": 191}, "ground_state": {"method": "r²SCAN", "program": "dft", "energy_above_hull_meV_per_atom": 0, "magnetic_order": "ferromagnetic"}, "notes_on_the_results": {"notes": ["With 2% less and more volume (steps of 0.02 in ln V), and the shape and atoms relaxed, in the same magnetic order, the pressure changes by +3.99 and −3.65 GPa, which is a bulk modulus of 191 GPa. Each 1% of volume changes a by 0.33% and c by 0.33%.", "The integral of the spin density's size, which is 0.16 μB per atom, changes by −0.54% when squeezed and by +0.55% when stretched, so d ln m/d ln V is 0.27. The net moment doesn't change.", "The remaining notes are on the crystal's structure and ground state.", "The Ru ions lie on a symmetry axis and, by a rough count from the net moment, may have their d level partly filled. Uniform strains that split it led to no clearly lower state, but no run started from a Jahn–Teller distortion that alternates from ion to ion. So r²SCAN could have missed a gap that needs such a distortion, or an order of the orbitals or charges.", "The ground state's Fermi level lies about 0.7 eV below a gap of about 0.8 eV, with 2 holes between them for every 15 atoms.", "The ground state leaves out spin–orbit coupling, which is strong on Ru, and can change or remove the moments, and with them the order and any gap."]}, "run_times": {"this_property": ["r²SCAN relaxation in a fixed cell, 5 runs (15 atoms, 486 k-points, spin-polarised): from 18 s (1 step) to 35 s (4 steps) on 16 vCPUs (AMD EPYC), summing to 2.3 min."]}}